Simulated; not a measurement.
{"formula": "Ba6Sr3Ir", "space_group": "Cmcm", "property": "electric field gradients and quadrupole couplings", "method": {"name": "r²SCAN", "program": "our DFT code", "known_error": "In our tests on 74 crystals, none a known magnet or with a U, 83 quadrupole couplings lay typically 10% from the measured ones, but small ones can be far off, and in four salts with nearly degenerate d orbitals Fe's Mössbauer splittings were mostly 1.6 to 3 times too large."}, "notes": ["The gradients are for atoms at rest. Vzz is the tensor's principal value of largest size. A coupling is the size of eQVzz/h, for the isotope's tabulated quadrupole moment Q (Stone, IAEA, INDC(NDS)-0833, 2021). A site's number counts its element's sites in the structure's order. The gradients are calculated with harder PAW data than usual, which can change the gradients at elements other than Ir by about a tenth.", "Spin–orbit coupling is left out, which can move the gradients at and beside Ir. In our tests it moved some heavy elements' by next to nothing, and Bi's in Bi₂Se₃ by over half.", "The gradient at Ir is less sure than the known error says. In our repeats of gradients over 0.3 × 10²¹ V/m² that passed our other checks, our DFT code's and VASP's sizes differed by over a quarter at 17 of 48 sites of Ni and 12 of 44 of Ir, against 4% of all others.", "The remaining notes are on the crystal's structure and ground state.", "r²SCAN can give a metal moments that are too large, or that the real one lacks, and can choose the wrong order."], "caution": "Some of these results are doubtful; see the notes after them.", "structure": {"cell": {"a": 19.242, "b": 18.789, "c": 6.341}, "sites": [["Ba", "4c", 0, 0.0912, 0.25], ["Ba", "4c", 0, 0.7499, 0.25], ["Ba", "8g", 0.156, 0.2513, 0.25], ["Ba", "8g", 0.1695, 0.5788, 0.25], ["Sr", "4c", 0, 0.4091, 0.25], ["Sr", "8g", 0.1692, 0.9205, 0.25], ["Ir", "4c", 0, 0.2497, 0.25]], "relaxed_in": "r²SCAN", "starting_structure": "a calculated one from the Alexandria database"}, "values": {"sites": {"Ba1": {"Vzz_1e21_V_per_m2": -1.81, "asymmetry": 0.32, "isotope": "137Ba", "quadrupole_coupling_size_MHz": 10.3, "highest_NQR_line_MHz": 5.26}, "Ba2": {"Vzz_1e21_V_per_m2": -11.1, "asymmetry": 0.15, "isotope": "137Ba", "quadrupole_coupling_size_MHz": 63.3, "highest_NQR_line_MHz": 31.8}, "Ba3": {"Vzz_1e21_V_per_m2": -4.06, "asymmetry": 0.47, "isotope": "137Ba", "quadrupole_coupling_size_MHz": 23.2, "highest_NQR_line_MHz": 12.0}, "Ba4": {"Vzz_1e21_V_per_m2": 2.55, "asymmetry": 0.55, "isotope": "137Ba", "quadrupole_coupling_size_MHz": 14.5, "highest_NQR_line_MHz": 7.62}, "Sr1": {"Vzz_1e21_V_per_m2": -4.64, "asymmetry": 0.18, "isotope": "87Sr", "quadrupole_coupling_size_MHz": 34.2, "highest_NQR_line_MHz": 5.69}, "Sr2": {"Vzz_1e21_V_per_m2": 0.46, "asymmetry": 0.44, "isotope": "87Sr", "quadrupole_coupling_size_MHz": 3.38, "highest_NQR_line_MHz": 0.554}}}, "ground_state": {"method": "r²SCAN", "program": "our DFT code", "energy_above_hull_meV_per_atom": 26, "magnetic_order": "ferromagnetic", "kind_of_order_is_decided_in_this_method": false}, "notes_on_the_results": {"notes": ["The run for the nuclei lost most of the crystal's weak moments, so its values aren't those of the magnetic state.", "At Ba1, Ba2, Ba3, Ba4, Sr1 and Sr2, a coarser mesh of k-points may change the gradient by up to a quarter, or by 0.04 × 10²¹ V/m² where it is small.", "Where the asymmetry is near 1, Vzz's sign and axis say little.", "The remaining notes are on the crystal's structure and ground state.", "The magnetic order is undecided, since no other order was obtained on this structure.", "A distortion to a lower symmetry shifts atoms by up to 0.05 Å, which is averaged out in the structure that is given."]}, "run_times": {"this_property": ["Our DFT code, r²SCAN single point with electric field gradients, 2 runs (40 atoms, spin-polarised, 800 eV cutoff): 1.8 h (30 k-points) and 2.1 h (48 k-points) on 32 vCPUs (Intel Xeon).", "Our DFT code, r²SCAN single point with electric field gradients, with its SCF unconverged (40 atoms, 30 k-points, spin-polarised, 800 eV cutoff): 24 min on 32 vCPUs (AMD EPYC).", "Our DFT code, r²SCAN single point (40 atoms, 48 k-points, spin-polarised): 2.2 h on 32 vCPUs (Intel Xeon).", "Together these used 211 vCPU-hours."]}}